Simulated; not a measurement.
{"formula": "Zr", "space_group": "P6/mmm", "property": "shifts of the vibrations at Γ with pressure", "method": {"name": "harmonic modes at Γ, from force constants by perturbation theory in r²SCAN, in cells with 2% less and more volume, with the shape and atoms relaxed", "program": "The DFT code, with our own scripts for the modes and their slopes", "known_error": "In our only test on a metal, Sb, the slope was nearly twice the measured one, while in 14 insulators without moments, half of 62 measured slopes, all under 10 cm⁻¹ per GPa, were met within 0.4."}, "notes": ["A Grüneisen parameter is −d ln ν/d ln V, and a slope is that times the frequency over the bulk modulus, both at zero pressure and 0 K.", "In our tests, two codes' Grüneisen parameters differed by up to 0.15 for lines above 170 cm⁻¹, and mostly by up to 0.4 for those from 90 to 150, and none under 90 was compared. For a line near 90 cm⁻¹ that pressure softens fast, they were −5.9 and −4.4.", "The k-points can move a metal's low modes far: in our tests a denser mesh raised one by half in one metal, and made a large imaginary one real in another."], "caution": "Some of these results are doubtful; see the notes after them.", "values": {"highest_mode_slope_cm-1_per_GPa": 1.7, "highest_mode_gruneisen_parameter": 1.1, "least_gruneisen_parameter_of_modes_from_50_cm-1": -0.2, "modes": [{"frequency_cm-1": 89, "symmetry": "B1g", "allowed_in": "neither Raman nor infrared", "gruneisen_parameter": -0.2, "slope_cm-1_per_GPa": -0.1}, {"frequency_cm-1": 126, "symmetry": "E1u", "allowed_in": "infrared", "gruneisen_parameter": 2.9, "slope_cm-1_per_GPa": 3.7}, {"frequency_cm-1": 137, "symmetry": "E2g", "allowed_in": "Raman", "gruneisen_parameter": 1.6, "slope_cm-1_per_GPa": 2.3}, {"frequency_cm-1": 157, "symmetry": "A2u", "allowed_in": "infrared", "gruneisen_parameter": 1.1, "slope_cm-1_per_GPa": 1.7}], "bulk_modulus_GPa": 97, "percent_change_of_axes_for_1_percent_of_volume": {"a": 0.34, "c": 0.31}}, "measured": ["Measured: bulk modulus 104 GPa (ultrasonic interferometry at 6.9-10.9 GPa)."], "structure": {"cell": {"a": 5.039, "c": 3.157}, "sites": [["Zr", "1a", 0, 0, 0], ["Zr", "2d", "1/3", "2/3", 0.5]], "relaxed_in": "r²SCAN", "starting_structure": "a calculated one from the Materials Cloud three-dimensional crystals database, as copied in the data set Massive Atomic Diversity"}, "ground_state": {"method": "r²SCAN", "program": "dft", "energy_above_hull_meV_per_atom": 0, "magnetic_order": "none"}, "notes_on_the_results": {"notes": ["If it's really a metal, free electrons largely hide the infrared lines.", "A separate calculation of its harmonic spectrum, by frozen waves, found no imaginary mode at its own wavevectors."]}, "run_times": {"this_property": ["r²SCAN relaxation in a fixed cell, 5 runs (3 atoms, 3,549 k-points, 1 step): 5 to 7 s each on 16 vCPUs, summing to 31 s.", "r²SCAN DFPT Γ-point phonons with their ground state, 3 runs (3 atoms, 3,549 k-points): 81 s to 1.8 min each on 16 vCPUs (AMD EPYC), summing to 4.7 min.", "Together these used 84 vCPU-minutes."]}}